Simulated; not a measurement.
{"formula": "CsAuI3", "space_group": "I4/mmm", "property": "the gap in a hybrid made for molecules, with unscreened exchange at long range", "method": {"name": "a long-range corrected hybrid, starting from the crystal as relaxed in r²SCAN+rVV10", "program": "dft", "settings": {"hybrid": "CAM-B3LYP"}, "run_in": "CAM-B3LYP", "as_run": ["The DFT code calculated the crystal as relaxed in r²SCAN+rVV10, with no atom moved, in CAM-B3LYP, which has 19% exact exchange at short range and 65% at long range, with parameters fitted to molecules."], "in_general": "CAM-B3LYP (Yanai et al., 2004) and LC-ωPBE (Vydrov and Scuseria, 2006) lack a crystal's screening. Spin–orbit coupling and zero-point motion are left out. Allowing for those, in our tests CAM-B3LYP's gaps were 1 to 3 eV too wide in semiconductors and main-group oxides, and LC-ωPBE's 4 to 5, reaching 5 and 7 with partly filled d shells. CAM-B3LYP was within about 1 eV in alkali halides and alkaline-earth fluorides. The DFT code gives the levels and the moments. Our own scripts find the band edges, taking levels between the k-mesh's points from a like hybrid of shorter range.", "caveats": ["Spin–orbit coupling, which is left out, may narrow this gap. In our tests on 207 iodides, pooled over methods from PBE and r²SCAN to hybrids and G₀W₀, it took 0.2 eV off the gap in the median, and up to 0.5."]}, "notes": ["The DFT code calculated the crystal as relaxed in r²SCAN+rVV10, with no atom moved, in CAM-B3LYP, which has 19% exact exchange at short range and 65% at long range, with parameters fitted to molecules."], "values": {"band_gap_by_CAM-B3LYP_in_eV": 2.7}, "structure": {"cell": {"a": 8.216, "c": 11.992}, "sites": [["Cs", "4d", 0, 0.5, 0.25], ["Au", "2a", 0, 0, 0], ["Au", "2b", 0, 0, 0.5], ["I", "4e", 0, 0, 0.2183], ["I", "8h", 0.2689, 0.2689, 0]], "relaxed_in": "r²SCAN+rVV10", "starting_structure": "a measured one from the Crystallography Open Database"}, "notes_on_the_results": {"notes": ["Band gap (CAM-B3LYP): 2.70 eV, indirect, from a point near k = (0.41, 0, 0.03) to a point near k = (0.49, 0, 0.01). At their nearest, the two edges' k-points lie 0.06 Å⁻¹ apart. The least direct gap is 2.73 eV, at a point near k = (0.45, 0, 0). Spin–orbit coupling, which is left out, may narrow this gap. In our tests on 207 iodides, pooled over methods from PBE and r²SCAN to hybrids and G₀W₀, it took 0.2 eV off the gap in the median, and up to 0.5. r²SCAN+rVV10's own gap is 0.54 eV, and its least direct gap is 0.56 eV. Here k is in the reciprocal axes of the conventional cell."]}, "run_times": {"this_calculation": ["CAM-B3LYP single point (10 atoms, 75 k-points): 3.4 min on 16 vCPUs (Intel Xeon).", "The DFT code, double-range-separated hybrid single point with band energies (10 atoms, 75 k-points, bands at 6 k-points): 2.6 min on 16 vCPUs (AMD EPYC).", "Together these used 95 vCPU-minutes."]}}